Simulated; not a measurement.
{"property": "migration barrier, by several methods", "host": "ZnSe", "host_structure": "zinc-blende", "defect": "interstitial He", "charge": 0, "unpaired_electrons": 0, "definition": "The highest point of the lowest path that was found on which the guest can travel without end in at least one direction, counted from the defect's lowest form (a form is a relaxed local minimum), at a fixed charge and spin. As for diffusion in equilibrium, the path needn't pass through that form, though a guest that starts there has to get out of it first. The guest may take a host atom's site while that atom stays beside it (within 3.3 Å for the lowest form, unless the path has a lower one, and about 4.7 Å on the way, or 0.3 Å more in the larger cell). It leaves out the energy to form the defect, and any trapping at others. That path is r²SCAN's, for travel in all three dimensions. Only this charge was tried. It needn't be the stable one at a given Fermi level.", "in_every_method": "The structures are r²SCAN's, in fixed supercells on the host's r²SCAN lattice, and the other methods' values are at those. A method shares the doubts of those that it builds on. There is no zero-point, thermal or spin–orbit term, and the two functionals have no added dispersion term. The values are for supercells with no spin polarisation, and a state with opposite moments on two parts of the defect can be lower.", "check_against_measurements": "Only the two functionals were set against measurements of anything like this defect. The search can miss a lower form or path, which no later method would mend, and a measured barrier can include trapping or be along a harder direction.", "methods": [{"method": "r²SCAN", "program": "dft", "how": "Plane-wave PAW DFT, on the host's r²SCAN lattice, with the supercell fixed and all atoms free. Forms were relaxed from many starts and joined by climbing-image elastic bands, in r²SCAN at 420 eV, in 64 sites with 2×2×2 k-points. The search then went on from its low forms and hops in 128 sites with one mean-value k-point. In all it took 40 relaxations and 10 bands in r²SCAN. r²SCAN's barrier is from single points on the deciding structures, at 520 eV with 2×2×2 k-points. Those runs were made earlier, and aren't among the times below.", "known_error": "It missed 10 loosely measured barriers of interstitials, most in nitrides, by 0.43 eV on average (at worst 1.15 too low).", "barrier_eV": 0.65}, {"method": "HSE06", "program": "dft", "how": "r²SCAN's value, plus the change from r²SCAN to HSE06 in self-consistent single points, in 64 sites at 520 eV with 2×2×2 k-points.", "known_error": "With its own structures it did about as well as r²SCAN on those.", "barrier_eV": 0.63}, {"method": "RPA+ on r²SCAN's orbitals", "program": "dft", "how": "r²SCAN's value, plus the change from r²SCAN to exact exchange with random-phase correlation and a local short-range correction, evaluated once on r²SCAN's orbitals. That is for the whole cell of 64 sites at 500 eV, without the cores' correlation, at the one k-point (½, ½, 0).", "known_error": "It wasn't checked on this sort of defect, and was no nearer than r²SCAN to other guests' measured barriers. Another k-point moved its change by up to 0.24 eV in a test with a small gap, and by 0.03 or less in four others.", "barrier_eV": 0.65, "each_run_with_its_scf": ["30.0 minutes on 32 vCPUs, with 25 GiB", "30.4 minutes on 32 vCPUs, with 25 GiB"]}, {"method": "RPA+ on HSE06's orbitals", "program": "dft", "how": "HSE06's value, plus the change from HSE06 to exact exchange with random-phase correlation and a local short-range correction, evaluated once on HSE06's orbitals. That is for the whole cell of 64 sites at 500 eV, without the cores' correlation, at the one k-point (½, ½, 0).", "known_error": "It wasn't checked on this sort of defect, and was no nearer than r²SCAN to other guests' measured barriers. Other k-points moved its change by up to 0.05 eV in five hops in Si and Ge.", "barrier_eV": 0.65, "each_run_with_its_scf": ["47.7 minutes on 32 vCPUs, with 32 GiB", "45.0 minutes on 32 vCPUs, with 32 GiB"]}, {"method": "CCSD(T) embedded in RPA+", "program": "dft", "how": "The value in RPA+ on HSE06's orbitals, plus the change when coupled cluster with singles, doubles and perturbative triples replaces it for 96 electrons on and around 1 He, 4 Zn and 3 Se, in the same cell and at the same k-point. It keeps about 8 to 11 virtual natural orbitals for each occupied one, with an MP2 correction for more. The rest of the crystal stays in RPA+.", "known_error": "It wasn't checked on this sort of defect, and was no nearer than r²SCAN to other guests' measured barriers. A larger region or more virtual orbitals moved it by up to 0.03 eV in five simple closed-shell hops.", "barrier_eV": 0.66, "each_run_with_its_scf_and_rpa": ["172.4 minutes on 60 vCPUs, with 71 GiB", "88.6 minutes on 60 vCPUs, with 70 GiB"]}], "warnings_in_those_runs": {"correlation_precision": "With these settings, the correlated method runs partly below double precision."}, "structures": {"about": "r²SCAN's places in the smaller cell, in Å, of the atoms near the change, at the minimum and then at the saddle, where like atoms are paired by nearness. The saddle needn't lie beside the minimum, so the arrows needn't show a single hop, and an atom's periodic image may be nearer to the guest than the place that is shown. A star marks CCSD(T)'s region.", "unit_cell_ang": [[5.666, 0.0, 0.0], [0.0, 5.666, 0.0], [0.0, 0.0, 5.666]], "supercell_ang": [[0.0, -11.332, 0.0], [-11.332, 0.0, 0.0], [0.0, 0.0, -11.332]], "atoms": ["He* 0.00 0.00 0.00 → 0.79 -0.79 0.79", "Zn* -1.44 -1.45 1.45 → -1.46 -1.46 1.46", "Zn* 1.45 -1.45 -1.45 → 1.46 -1.46 -1.46", "Zn* 1.45 1.45 1.45 → 1.46 1.46 1.46", "Se* 0.00 -2.85 0.00 → -0.07 -2.91 -0.07", "Se* 0.00 0.00 2.85 → -0.07 0.07 2.91", "Se* 2.84 0.00 0.00 → 2.91 0.07 -0.07", "Zn* -1.45 1.44 -1.44 → -1.40 1.40 -1.41", "Se 0.00 0.00 -2.84 → 0.01 -0.01 -2.83", "Se 0.00 2.85 0.00 → 0.01 2.83 0.01", "Se -2.85 0.00 0.00 → -2.82 -0.01 0.01"]}, "run_times": ["r²SCAN single point, in the DFT code, 2 runs (65 atoms): 26 to 34 s each on 16 vCPUs (AMD EPYC).", "HSE06 single point, in the DFT code, 2 runs (65 atoms): 315 to 329 s each on 16 vCPUs (AMD EPYC).", "RPA+ single point on r²SCAN's orbitals, in the DFT code, 2 runs (65 atoms): 1,804 to 1,827 s each on 32 vCPUs (AMD EPYC).", "RPA+ single point on HSE06's orbitals, in the DFT code, 2 runs (65 atoms): 2,700 to 2,867 s each on 32 vCPUs (AMD EPYC).", "CCSD(T) within RPA+ single point on HSE06's orbitals, in the DFT code, 2 runs (65 atoms): 5,319 to 10,349 s each on 60 vCPUs (AMD EPYC, Intel Xeon)."]}